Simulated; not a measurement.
{"material": "amorphous Al₅₄Y₃₂Sr₁₄ oxynitride with 12% N", "nominal_atomic_percent": {"Al": 22.99, "N": 6.89, "O": 50.54, "Sr": 5.96, "Y": 13.62}, "how_its_cells_were_made": "The learned potential PET-MAD-S 1.6 cooled 6 melts of about 101 atoms (starting temperature 3500 to 4100 K) at 78 to 91 K/ps, with its pressure corrected to DFT's, to 45% of their starting temperature, and then to 300 K in a few ps. VASP, in r²SCAN+rVV10 without spin, then relaxed each glass's atoms and volume at 0 K. Springs kept the hot anions from pairing. So fast a quench leaves more disorder than a real glass has, and the composition may really crystallise or unmix.", "cell": "Number 5 of 6. One cell's values scatter about the glass's.", "atoms_in_the_cell": {"Al": 23, "N": 7, "O": 51, "Sr": 6, "Y": 14}, "structure": {"method": "A learned potential's quench, last relaxed in r²SCAN+rVV10 by our DFT code.", "cubic_cell_side_angstrom": 10.964, "positions_angstrom": {"Al": [[9.49, 9.75, 3.82], [3.33, 9.1, 8.13], [4.36, 0.74, 9.08], [7.52, 0.05, 9.6], [6.13, 6.75, 1.96], [3.87, 1.79, 0.88], [7.68, 4.5, 1.2], [2.22, 10.21, 10.74], [4.12, 4.57, 0.84], [5.72, 9.16, 7.74], [1.46, 4.84, 5.23], [10.25, 3.14, 6.11], [6.75, 2.21, 2.09], [7.9, 8.52, 0.95], [3.55, 6.32, 3.57], [5.71, 3.73, 7.56], [0.32, 5.77, 7.59], [4.41, 0.5, 3.47], [9.39, 6.34, 9.45], [0.85, 1.83, 0.34], [4.24, 1.2, 6.55], [6.23, 2.76, 10.2], [9.62, 6.33, 0.99]], "N": [[4.49, 3.1, 10.71], [8.36, 9.9, 5.2], [4.68, 7.95, 8.76], [4.43, 10.53, 7.57], [5.2, 7.04, 3.46], [5.03, 1.69, 2.28], [7.55, 2.74, 0.48]], "O": [[8.37, 7.03, 5.4], [10.4, 9.87, 7.37], [1.76, 10.38, 5.64], [5.78, 8.23, 6.24], [8.38, 9.36, 2.45], [5.98, 4.93, 6.28], [10.6, 8.41, 4.27], [2.43, 7.65, 3.91], [9.79, 4.96, 8.16], [0.97, 3.6, 6.41], [10.67, 7.31, 8.36], [9.24, 7.77, 10.9], [3.56, 0.39, 10.65], [7.96, 6.82, 2.13], [9.43, 4.81, 1.96], [10.68, 10.62, 2.81], [10.27, 1.86, 4.91], [0.65, 4.45, 3.7], [7.89, 6.89, 8.44], [0.42, 6.19, 5.85], [6.05, 1.07, 9.55], [8.04, 1.33, 2.95], [10.53, 2.35, 1.43], [9.22, 4.3, 5.23], [9.51, 2.33, 7.44], [0.71, 0.11, 0.11], [9.07, 0.88, 9.75], [6.98, 3.6, 8.77], [7.85, 10.06, 0.04], [3.38, 4.93, 2.44], [4.6, 4.81, 8.43], [2.8, 8.12, 6.77], [8.22, 5.43, 10.67], [3.38, 1.88, 8.04], [5.65, 2.26, 6.59], [1.96, 9.66, 9.06], [3.17, 5.31, 5.11], [7.26, 9.92, 8.22], [2.12, 8.76, 0.66], [10.74, 5.63, 10.65], [5.43, 10.33, 4.32], [2.23, 2.32, 1.32], [6.28, 7.88, 0.58], [1.99, 5.59, 8.09], [2.67, 5.12, 10.96], [7.1, 3.83, 2.86], [3.72, 1.47, 4.89], [2.99, 10.45, 3.07], [5.77, 5.32, 0.9], [0.09, 6.83, 2.03], [0.73, 2.68, 9.78]], "Sr": [[0.75, 0.91, 7.49], [1.77, 7.07, 10.03], [5.02, 3.72, 4.27], [10.32, 9.57, 9.68], [7.88, 1.1, 5.84], [1.38, 1.22, 3.82]], "Y": [[3.61, 9.25, 4.94], [8.02, 5.41, 6.7], [9.33, 3.09, 9.51], [1.0, 4.67, 1.52], [6.15, 6.54, 9.81], [2.68, 3.78, 9.14], [1.21, 8.85, 2.58], [9.38, 3.07, 3.28], [9.17, 0.45, 1.29], [6.81, 8.57, 4.27], [0.73, 8.58, 6.19], [8.63, 8.7, 6.94], [4.21, 6.38, 6.94], [9.93, 6.3, 3.97]]}}, "density": {"method": "The volume that VASP's r²SCAN+rVV10 gave after the learned potential's quench.", "known_error": "It was 4% from the measured density (root mean square) in 45 oxide glasses and dense films.", "g_per_cm3": 4.16}, "thermal_conductivity": {"method": "Calculated by the harmonic theory of Allen and Feldman, in r²SCAN+rVV10 without spin, by our plane-wave PAW DFT code. That relaxed the cell's atoms again at its volume, to 0.003 eV/Å, and found its force constants by perturbation theory, at 500 eV and Γ. They were interpolated to 4×4×4 wavevectors, with the long-ranged forces of the Born charges. A mode's diffusivity sums its couplings to the others by the heat flux, and we gave that sum's delta function a Gaussian's standard deviation of 1.2 meV, which is four spacings of the lower half of the modes. The modes have Bose–Einstein statistics, and the structure is frozen at every temperature. Anharmonicity, the long free paths of sound waves, any electrons' heat and a film's interfaces are left out.", "known_error": "It usually reads low, and it failed its check on films. For about 55 bulk oxide glasses at room temperature, it gave a median 0.8 of the measured value, and 0.65 to 1.1 for eight in ten. About a quarter of those were measured as diffusivities, which we multiplied by our own heat capacities. For 19 oxide and nitride films the median was 0.8 too, but that range was 0.5 to 1.6, and it predicted the changes between one laboratory's films no better than assuming none. In–Zn and In–Ga–Zn oxides read 0.45 to 0.75, and no oxide of Hf or Zr could be checked. Other temperatures are nearly unchecked, and the cold values can be much lower still, as Si₃N₄'s was at 100 K.", "at_300_k_w_per_m_k": 0.885, "along_x_y_and_z_at_300_k_w_per_m_k": [0.864, 0.843, 0.949], "by_temperature_w_per_m_k": {"100 K": 0.43, "150 K": 0.603, "200 K": 0.729, "250 K": 0.82, "300 K": 0.885, "400 K": 0.968, "500 K": 1.02, "600 K": 1.04}}, "dielectric_response": {"method": "Perturbation theory in r²SCAN+rVV10 by our DFT code, on a shifted 2×2×2 mesh, with the ions' part from the harmonic modes at Γ. One soft mode can dominate that part in a cell.", "known_error": "These weren't themselves checked against measurements. In 356 oxide cells both constants were a median 2% above those of a method in VASP, whose static constant erred by about 25% against measured oxides. That one was 1.6 to 1.8 times too high for five of nine films with much La or Zr, and only 0.4 to 0.6 of the four highest measured constants, those of Nb₂O₅, SrTa₂O₆, LaLuO₃ and a bismuth borate.", "electronic_dielectric_constant": 3.47, "static_dielectric_constant": 16.8, "mean_born_charges_e": {"Al": 2.59, "N": -2.41, "O": -2.13, "Sr": 2.51, "Y": 3.62}}, "run_times": ["r²SCAN+rVV10 relaxation, perturbation theory with a field and Allen–Feldman sums in our DFT code (101 atoms): 446 s on 16 vCPUs (AMD EPYC)."]}